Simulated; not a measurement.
{"formula": "AgNiSbS3", "space_group": "P2_12_12_1", "property": "point defect", "of": {"defect": "Sr on Ag's site"}, "method": {"name": "DD-RSH-CAM supercell at one k-point, with the atoms held where r²SCAN left them after a search in PBEsol, and corrected for its size", "program": "VASP 6.6.1, with our DFT code for the band gap and the permittivities, and pydefect 0.10.1 for the correction", "known_error": "Seventeen donors' levels were 0.19 eV from measured ones on average, but the six deeper than 0.1 eV were 0.4 off and the worst 1.7."}, "notes": ["Charges from +1 to −1 were calculated, in a supercell of 96 atoms whose images lie 12.8 Å apart. There, at one mean-value k-point, away from Γ, VASP relaxed ten defect structures with PBEsol, and then, with r²SCAN, the best at each charge that the defect held. A relaxation stops, often at its first step in the second functional, once it is predicted to gain under 4 meV more in the first or 8 meV in the second, and that gain is counted. One that runs out of steps may have up to 50 meV left. The size correction (after Kumagai and Oba) uses a static permittivity of 15 to 21 by axis.", "The remaining notes are on the crystal's structure and ground state.", "r²SCAN puts Cu's and Ag's filled d levels too high, so such a compound's gap is typically 0.6 to 1.1 eV too narrow, and can close."], "caution": "Some of these results are doubtful; see the notes after them.", "values": {"stable_charges": null, "transition_levels": null}, "structure": {"cell": {"a": 5.075, "b": 7.727, "c": 13.024}, "sites": [["Ag", "4a", 0.0277, 0.1283, 0.4399], ["Ni", "4a", 0.018, 0.6125, 0.7445], ["Sb", "4a", -0.0054, 0.1524, 0.1333], ["S", "4a", 0.1638, 0.1246, 0.911], ["S", "4a", 0.1952, 0.3563, 0.7097], ["S", "4a", 0.2126, 0.6047, 0.8942]], "relaxed_in": "r²SCAN", "starting_structure": "a calculated one from the Open Quantum Materials Database"}, "ground_state": {"method": "r²SCAN", "program": "our DFT code", "energy_above_hull_meV_per_atom": 33, "magnetic_order": "none"}, "notes_on_the_results": {"notes": ["VASP then ran DD-RSH-CAM on two of the defect's structures and on the perfect cell, with the atoms held. Those are the states that were stable in r²SCAN or might become so, and the hybrid hasn't tested any other charge. The valence-band top is the perfect cell's highest level, moved by r²SCAN's step from its k-point to the true top, and the gap of 2.2 eV is DD-RSH-CAM's by our DFT code. These values leave out spin–orbit coupling, which narrows the ground state's gap by 0.02 eV. DD-RSH-CAM's share of exact exchange falls from 100% at short range to 8% at long range, which is the inverse of the crystal's electronic permittivity, and is half way between at 0.4 Å. Where a band edge is made of d levels whose shell isn't full, DD-RSH-CAM's gap can be far too wide: by 1 to 3 eV in the monoxides from MnO to NiO (Liu et al., 2020, J. Phys.: Condens. Matter 32, 015502). In our tests it is 0.7 eV too wide in TiO₂, whose shell is empty, and in LiCoO₂, whose cobalt has no moment, it is 6.5 eV where HSE06 gives 4.2.", "Its levels in DD-RSH-CAM aren't settled, since not every run finished soundly.", "Counting from the valence-band top, the study from r²SCAN's energies, in HSE06's gap of 1.7 eV, has (+1/0) shallow, about 0.044 eV from the conduction-band bottom by a hydrogen-like model.", "These further numbers aren't settled. DD-RSH-CAM has only a state at a charge of +1, and so no level."]}, "run_times": {"this_property": ["Our DFT code, r²SCAN DFPT permittivity and Born charges with their ground state (24 atoms, 80 k-points, further k-points of its own for the field's response): 2.3 min on 16 vCPUs (Intel Xeon).", "Our DFT code, RPA@r²SCAN dielectric matrix at one q-point with its ground state (24 atoms, 2 k-points, 2,131 empty bands, 100 eV screening cutoff): 2.7 min on 16 vCPUs (Intel Xeon).", "Our DFT code, DD-RSH-CAM single point (24 atoms, 30 k-points): 7.1 min on 32 vCPUs (Intel Xeon).", "Our DFT code, DD-RSH-CAM's screened stand-in single point with band energies (24 atoms, 30 k-points, bands at 7 k-points): 7.3 min on 32 vCPUs (Intel Xeon).", "Our DFT code, r²SCAN single point (24 atoms, 24 k-points): 36 s on 4 vCPUs (Intel Xeon).", "Our DFT code, HSE06 single point with band energies (24 atoms, 30 k-points, bands at 7 k-points): 3.8 min on 32 vCPUs (AMD EPYC).", "Our DFT code, r²SCAN single point with band energies (24 atoms, 48 k-points, bands at 4 k-points): 69 s on 4 vCPUs (Intel Xeon).", "Our DFT code, r²SCAN DFPT Γ-point phonons, permittivity and Born charges with their ground state (24 atoms, 80 k-points, further k-points of its own for the field's response): 9.6 min on 16 vCPUs (Intel Xeon).", "pydefect, finite-size charge corrections, 10 runs: 2 s each on 4 vCPUs, summing to 20 s.", "Its runs, timed or not, include those on the perfect crystal, and the semilocal search for the defect's structures."]}}